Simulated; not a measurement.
{"formula": "HfGeTe", "space_group": "P4/nmm", "property": "pair of antisites", "of": {"defect": "Ge and Te on each other's sites", "charge": 0}, "method": {"name": "r²SCAN+rVV10 supercell, relaxed in a fixed cell", "program": "dft", "known_error": "It wasn't checked against measurement; in our tests larger cells changed it by up to 0.52 eV, and may change it by more where the two atoms aren't neighbours or leave their sites."}, "notes": ["Two nearby atoms of unlike elements, from among Ge, Hf and Te, were exchanged in a supercell of 48 atoms that repeats every 10.5 Å, and all atoms were relaxed in the fixed cell.", "The values leave out spin–orbit coupling."], "values": {"energy_to_exchange_two_nearby_atoms_eV": 2.84}, "structure": {"origin_choice": 2, "cell": {"a": 3.721, "c": 9.908}, "sites": [["Hf", "2c", 0.25, 0.25, 0.214], ["Ge", "2a", 0.75, 0.25, 0], ["Te", "2c", 0.25, 0.25, 0.6526]], "relaxed_in": "r²SCAN+rVV10", "starting_structure": "a calculated one from the Materials Project"}, "ground_state": {"method": "r²SCAN+rVV10", "program": "dft", "energy_above_hull_meV_per_atom": 0, "magnetic_order": "none"}, "notes_on_the_results": {"notes": ["The cheapest pair that stays exchanged is Ge–Te (3.91 Å), whose exchange takes 2.84 eV.", "The mean distance to the atoms that were nearest to each site goes from 2.73 to 2.82 Å with Te on Ge's site (4 Hf and 4 Ge) and from 2.94 to 2.72 Å with Ge on Te's site (4 Hf). The distances that shorten by 0.4 Å or more, to under 3.6 Å, are 1 Ge–Te from 3.91 to 3.49 Å and 1 Ge–Ge from 3.91 to 3.50 Å.", "A learned potential (PET-OMat) gave DFT its first guesses, and found no other low minimum by pushing the atoms around this pair, leaving aside any in which it goes back. Also relaxed: Ge–Hf (2.82 Å), 0.78 eV higher; Hf–Te (4.35 Å) from a pushed guess, 5.84 eV higher; Hf–Te (4.35 Å) from its first guess, 6.17 eV higher. Part of that comparison is only on the relaxation's coarser k-points. Hf–Te (2.94 Å) doesn't count, since on relaxing one of the two atoms goes back to its own site."]}, "run_times": {"this_property": ["The learned potential PET-OMat, relaxations of a supercell with an antisite pair, 2 runs (48 atoms): 23 s (3 defect positions) and 25 s (1 defect position) on 16 vCPUs (Intel Xeon).", "r²SCAN+rVV10 relaxation in a fixed cell, 7 runs (48 atoms, 16 k-points): from 36 s (6 steps) to 3.4 min (14 steps) on 16 vCPUs, summing to 13 min.", "r²SCAN+rVV10 single point, 2 runs (6 atoms): 10 s (128 k-points) and 31 s (1,176 k-points) on 4 vCPUs (Intel Xeon).", "r²SCAN+rVV10 single point, 2 runs (48 atoms, 147 k-points): 89 s to 5.5 min each on 16 vCPUs.", "Together these used 5.5 vCPU-hours.", "Its runs, timed or not, include those on the perfect crystal."]}}